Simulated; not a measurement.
{"formula": "Mg2FeNbO6", "space_group": "R3", "property": "relaxed structure and formation energy", "method": {"name": "r²SCAN+U (U = 2.5 eV on Fe)", "program": "dft", "known_error": "On oxides and halides with a U in our tests, it missed measured formation enthalpies by 0.03 eV per atom and volumes by 1% on average. Its competing phases and elements may have used one too. Put on one zero, their energies agreed within 0.13 meV per atom in nine of ten, but about one magnetic run in fifty ended in another state."}, "notes": ["A learned potential took the relaxation's first steps, and DFT finished it. No distortion of lower symmetry was looked for, except any that an order of spins or orbitals brings, so the crystal may be unstable against one.", "The hull is built from a list of measured and predicted phases of these elements, in the same method. Most of those were relaxed by a learned potential and then loosely by DFT, which in a few left the potential's cell as it was.", "The energies of the metals with a U, and of O₂, F₂ and Cl₂, each have a shift that is fitted to measured formation enthalpies.", "A label such as Mg1 counts that element's sites, in the structure's order.", "The formation energy is relative to hcp Mg, Fe's fitted energy, bcc Nb and O₂'s fitted energy.", "Our list of phases has no other structure of this formula, so none was compared.", "Its gap is called direct or indirect in the zone of the magnetic cell, which is twice as large as the crystal's primitive cell and folds its bands.", "In our tests on oxides, the gap in r²SCAN with a U missed measured ones by 0.5 eV on average, and was about as often too wide as too narrow.", "r²SCAN+U can choose the wrong magnetic order, or give one to a crystal that really has none."], "values": {"formation_energy_eV_per_atom": -2.715, "energy_above_hull_meV_per_atom": 33, "band_gap_eV": 2.89, "gap_is_direct": false, "least_direct_gap_eV": 3.03, "density_g_per_cm3": 4.6, "volume_Å3_per_atom": 10.6, "magnetic_order": "antiferromagnetic", "kind_of_order_is_decided_in_this_method": true, "net_moment_μB_per_formula_unit": 0.0, "dimensions_of_bonding": 3, "is_polar": true, "nearest_neighbours_Å": {"Nb–O": 1.91, "Fe–O": 1.93, "Mg–O": 2.03}, "neighbours": {"Mg1": "6 O (3 at 2.06 and 3 at 2.13 Å) [MgO₆ octahedron, angles 78 to 103°]", "Mg2": "6 O (3 at 2.03 and 3 at 2.18 Å) [MgO₆ octahedron, angles 78 to 106°]", "Fe": "6 O (3 at 1.93 and 3 at 2.19 Å) [FeO₆ octahedron, uneven bonds, angles 78 to 103°]", "Nb": "6 O (3 at 1.91 and 3 at 2.10 Å) [NbO₆ octahedron, uneven bonds, angles 79 to 101°]", "O1": "1 Nb at 1.91 Å, 2 Mg at 2.06 and 2.18 Å and 1 Fe at 2.19 Å", "O2": "1 Fe at 1.93 Å, 2 Mg at 2.03 and 2.13 Å and 1 Nb at 2.10 Å"}, "shortest_distances_of_other_pairs_Å": {"Mg–Nb": 2.9, "Mg–Fe": 3.0, "Fe–Nb": 3.73, "Mg–Mg": 3.73}, "lowest_mixture_of_other_formulas": [{"formula": "Mg4Nb2O9", "space_group": "P-3c1", "share_of_atoms": 0.5, "formation_energy_eV_per_atom": -3.09, "structure_is_from": "the Materials Project"}, {"formula": "MgFe2O4", "space_group": "P4_122", "share_of_atoms": 0.35, "formation_energy_eV_per_atom": -2.111, "structure_is_from": "the Materials Project"}, {"formula": "MgNb2O6", "space_group": "Pbcn", "share_of_atoms": 0.15, "formation_energy_eV_per_atom": -3.091, "structure_is_from": "the Materials Project"}], "energy_above_that_mixture_meV_per_atom": 33}, "structure": {"cell": {"a": 5.14, "c": 13.893}, "sites": [["Mg", "3a", 0, 0, 0], ["Mg", "3a", 0, 0, 0.4965], ["Fe", "3a", 0, 0, 0.7126], ["Nb", "3a", 0, 0, 0.2086], ["O", "9b", 0.0366, 0.3481, 0.2705], ["O", "9b", 0.0411, 0.6827, 0.7724]], "relaxed_in": "r²SCAN+U (U = 2.5 eV on Fe)", "before_relaxation": {"source": "a calculated one from the Alexandria database", "space_group": "R3", "cell": {"a": 5.2, "c": 14.06}, "sites": [["Mg", "3a", 0, 0, 0], ["Mg", "3a", 0, 0, 0.4948], ["Fe", "3a", 0, 0, 0.7107], ["Nb", "3a", 0, 0, 0.2081], ["O", "9b", 0.0377, 0.3494, 0.2708], ["O", "9b", 0.0411, 0.6839, 0.7719]]}}, "notes_on_the_results": {"notes": ["Through its 6 O, Mg1 shares a face with 1 Nb, edges with 3 Fe, and corners with 6 Mg (Mg–O–Mg 127 to 128°) and 3 Nb. Through its 6 O, Mg2 shares a face with 1 Fe, edges with 3 Nb, and corners with 6 Mg (Mg–O–Mg 127 to 128°) and 3 Fe. Through its 6 O, Fe shares a face with 1 Mg, edges with 3 Mg, and corners with 3 Mg and 6 Nb. Through its 6 O, Nb shares a face with 1 Mg, edges with 3 Mg, and corners with 3 Mg and 6 Fe.", "Occupations of the d shells' natural orbitals, out of 1 for each spin, with U = 2.5 eV on Fe: Fe, majority 1.00 × 3, 0.99 × 2 and minority 0.24 × 2, 0.10 × 3."]}, "run_times": {"relaxation_and_ground_state": ["The learned potential PET-OMat, first guess at the structure, which DFT may not use (10 atoms): 9 s on 4 vCPUs (Intel Xeon).", "r²SCAN+U single point, 7 runs: from 7 s (10 atoms, 98 k-points, light settings) to 17 s (20 atoms, 49 k-points, spin-polarised, light settings) on 4 vCPUs (AMD EPYC), summing to 76 s.", "r²SCAN+U single point, 5 runs (spin-polarised): from 10 s (20 atoms, 54 k-points, light settings) to 16 s (20 atoms, 256 k-points) on 16 vCPUs (AMD EPYC), summing to 64 s.", "r²SCAN+U relaxation (10 atoms, 98 k-points, spin-polarised, 6 steps): 28 s on 16 vCPUs (Intel Xeon).", "r²SCAN+U single point with band energies, 3 runs (20 atoms, 256 k-points, spin-polarised): from 18 s (bands at 15 k-points) to 30 s (bands at 46 k-points) on 16 vCPUs (AMD EPYC), summing to 75 s.", "Together these used 50 vCPU-minutes."]}}